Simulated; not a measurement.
{"formula": "Sr5Ti5O13", "space_group": "P-1", "property": "band gap and magnetic moments under pressure", "method": {"name": "r²SCAN+U (U = 1.4 eV on Ti), from cells of slightly less and more volume with the shape and atoms relaxed, at 0 K", "program": "dft", "known_error": "In our tests of r²SCAN on nine mostly stiff crystals without moments, the gap's dE/d ln V was on average 1.0 eV from the measured one and its dE/dP 7 meV per GPa, though a soft crystal's error per GPa can be many times that, and those tests say nothing of a magnet's slopes."}, "notes": ["The remaining notes are on the crystal's structure and ground state.", "r²SCAN+U can choose the wrong magnetic order, or give one to a crystal that really has none.", "A U can give moments to a compound with one d electron that really has none, as it does the metal SrVO₃, and VO₂, whose ions really pair."], "caution": "Some of these results are doubtful; see the notes after them.", "values": {"gap_slope_with_pressure_meV_per_GPa": null, "gap_slope_with_log_volume_eV": null, "least_direct_gap_slope_with_log_volume_eV": -0.98, "log_moment_slope_with_log_volume": 0.18, "hydrostatic_bulk_modulus_GPa": 131}, "structure": {"cell": {"a": 5.581, "b": 6.809, "c": 8.735, "alpha": 76.15, "beta": 71.01, "gamma": 90.85}, "sites": [["Sr", "1a", 0, 0, 0], ["Sr", "2i", 0.2012, 0.8026, 0.6022], ["Sr", "2i", 0.4007, 0.5832, 0.1992], ["Ti", "1c", 0, 0.5, 0], ["Ti", "2i", 0.207, 0.2916, 0.6072], ["Ti", "2i", 0.3953, 0.0988, 0.1952], ["O", "1h", 0.5, 0.5, 0.5], ["O", "2i", 0.0959, 0.4356, 0.7808], ["O", "2i", 0.1243, 0.8724, 0.2913], ["O", "2i", 0.1952, 0.289, 0.0804], ["O", "2i", 0.2679, 0.2133, 0.4014], ["O", "2i", 0.3035, 0.7034, 0.9163], ["O", "2i", 0.38, 0.0973, 0.7026]], "relaxed_in": "r²SCAN+U (U = 1.4 eV on Ti)", "starting_structure": "a calculated one from the Materials Project"}, "ground_state": {"method": "r²SCAN+U", "program": "dft", "energy_above_hull_meV_per_atom": 62, "band_gap_eV": 0.25, "magnetic_order": "antiferromagnetic"}, "notes_on_the_results": {"notes": ["With 1% less and more volume (steps of 0.01 in ln V), and the shape and atoms relaxed, in the same magnetic order, the pressure changes by +1.34 and −1.29 GPa, which is a bulk modulus of 131 GPa. Each 1% of volume changes a by 0.36%, b by 0.28% and c by 0.44%, and the angles too.", "The r²SCAN+U gap changes by −9 meV when squeezed and by +2 meV when stretched. Those make no single slope. The squeezed side alone gives a dE/d ln V of 0.92 eV and the stretched side 0.21, and neither counts as a result.", "The least direct gap changes by +12 meV when squeezed and by −8 meV when stretched, so its dE/d ln V is −0.98 eV and its dE/dP is 7.4 meV per GPa.", "The integral of the spin density's size, which is 0.17 μB per atom, changes by −0.20% when squeezed and by +0.15% when stretched, so d ln m/d ln V is 0.18.", "A slope of under 1 eV in the volume is within the method's error, so even its sign is unsure.", "The remaining notes are on the crystal's structure and ground state.", "The lowest calculated mixture of competing phases rests on the fitted energy of Ti, with which that metal's compounds are usually off by 0.1 eV for each of its atoms, and seldom by over 0.3. Alloys and other metal-rich compounds of Ti are left out in r²SCAN+U, and one of them might lower the mixture."]}, "run_times": {"this_property": ["r²SCAN+U relaxation in a fixed cell, 9 runs (46 atoms, 72 k-points, spin-polarised): from 2.4 min (2 steps) to 5.4 min (8 steps) on 16 vCPUs (AMD EPYC), summing to 37 min.", "r²SCAN+U single point with band energies, 3 runs (46 atoms, 72 k-points, bands at 125 k-points, spin-polarised): 2.9 to 4.8 min each on 16 vCPUs (AMD EPYC), summing to 11 min.", "Together these used 13 vCPU-hours."]}}